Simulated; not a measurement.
{"material": "amorphous SiO₂/largely crystalline HfO₂ with an oxide layer of 75% Rb and 25% Nb", "family": "dipole layers between amorphous silica and largely crystalline hafnia", "design": {"dopant": "Nb", "codopant": "Rb", "share": 75}, "added_cations_1e14_per_cm2": {"Nb": 1.81, "Rb": 5.44}, "method": "Learned potentials made this structure. NEP89 quenched the two films, and PET-MAD relaxed them, and then, with every mass set to 25 u, melted the middle of the stack at 5000 K, held it at 3200 K for 4.5 ps, cooled it to 1400 K in 9 ps and then to 100 K, and relaxed it. r²SCAN at 500 eV (PAW, Γ point, dipole correction) then relaxed it for up to 12 steps, towards 0.12 eV/Å. Atoms tagged 0 stayed where the potentials put them, and those tagged 2 moved as one body. The undoped stacks' and crystalline oxides' values were calculated beforehand in the DFT code, with the same PAW files. A threshold shift is the vacuum step of a blank, which is the same stack with a layer of HfO₂, less this stack's.", "check_against_measurements": "This method missed its check: for six elements, differences between mean shifts were 0.32 V off, where 0.25 was allowed and predicting no change gives 0.44. That supports a large change's direction, and not its size. The other quantities are unchecked. No measured shift was compared for Nb. No measured shift was compared for Rb.", "limits": "There is no silicon channel, gate metal or fixed charge, and the layer was put at the interface by hand. The potentials have no explicit long-range electrostatics. PET-MAD's energies favour large dipoles more than r²SCAN's do, so it probably exaggerates differences between layers. The slab's free faces can set its gap. The melt's height is fixed by an assumed volume for each oxide, which the added thickness mostly repeats.", "note": "This is one small glass. Its step scatters from glass to glass by 0.6 to 1.2 V, depending on the layer, so only the mean of many is a prediction. A state's shares are as the DFT code divides it among the atoms, and another division would give other shares.", "zero_of_the_shifts": "The blank only adds HfO₂ to HfO₂, which should shift nothing, yet its vacuum step lies 0.26 ± 0.05 V from that of the stack with no layer, for an unknown cause. So the zero of these shifts is unsure by about that much, and those from the blank were mostly more negative than the measured ones.", "threshold_shift_of_all_cells_V": {"mean": -1.664, "standard_error": 0.115, "cells": 126, "mean_from_the_stack_with_no_layer": -1.396}, "r2SCAN": {"vacuum_step_hafnia_less_silica_eV": -1.401, "slab_gap_eV": 2.924, "highest_filled_state_shares": {"Si": 0.03, "O": 0.94, "Hf": 0.0, "Rb": 0.03, "Nb": 0.0}, "lowest_empty_state_shares": {"Si": 0.0, "O": 0.38, "Hf": 0.4, "Rb": 0.02, "Nb": 0.2}, "threshold_shift_V": -0.516, "largest_force_left_eV_per_angstrom": 0.103, "dopants": {"Nb": {"effective_coordination_number": 3.9, "oxygen_bond_angstrom": 1.885, "share_of_its_oxygens_on_Si": 0.0, "share_of_its_oxygens_on_Hf": 0.75}, "Rb": {"effective_coordination_number": 4.24, "oxygen_bond_angstrom": 2.871, "share_of_its_oxygens_on_Si": 0.59, "share_of_its_oxygens_on_Hf": 0.29}}, "Si_O_Si_bridges": 46, "oxygens_on_one_Si": 4, "O_O_bonds": 0}, "structure_from_the_learned_potentials": {"cell_angstrom": [10.5, 10.5, 29.0], "elements": "Si Si O O Si O Si O O O O O Si O O O Si O O O O Si O O Si O O O O O Si O O O O O O Si O O Si O O O Si O O O O O O Si O Si O O O Si O Si Si O Si Si Si Si Si O Si O Si O O O O Hf O Hf O O Hf O O Hf Hf Hf O Hf Hf O Hf O O O O O O O O Hf Hf O O O Hf Hf O Hf O O O O O Hf O O Hf Hf O O O Hf O O O O O Hf O O O Hf Hf O O O O Hf Hf Hf O O O O O Rb O Rb O O Rb O Nb Rb Nb Rb O Rb O O", "tags": "1110110010101001010011110011100110001110111001110010000001111010000001102221222211111211211112222121222122122211211222111121112111222122112121211111111111111111", "positions_angstrom": [[9.609, 7.989, 11.126], [9.819, 4.927, 11.218], [9.394, 7.951, 9.555], [8.092, 8.083, 7.482], [0.149, 2.73, 8.896], [8.158, 8.063, 11.892], [3.524, 4.917, 7.508], [3.116, 3.634, 6.563], [1.619, 9.937, 9.694], [4.098, 6.416, 5.016], [4.04, 3.277, 11.203], [0.769, 2.7, 5.587], [0.662, 0.197, 10.744], [2.774, 8.664, 5.986], [2.64, 6.227, 7.149], [7.668, 1.51, 9.509], [5.498, 5.743, 5.648], [10.49, 4.067, 9.898], [1.29, 6.825, 5.06], [4.812, 10.078, 5.58], [3.757, 8.431, 10.143], [4.406, 4.587, 10.315], [10.353, 6.56, 11.42], [3.71, 0.508, 10.687], [6.309, 0.128, 5.774], [5.06, 5.32, 7.155], [5.456, 8.058, 12.108], [4.135, 5.943, 11.141], [3.405, 4.543, 9.054], [6.863, 2.955, 7.217], [2.055, 2.389, 6.543], [5.348, 1.549, 9.264], [2.902, 7.689, 12.693], [10.346, 6.828, 7.401], [1.585, 2.335, 8.101], [8.13, 5.674, 8.495], [1.301, 0.851, 12.061], [6.428, 0.842, 10.37], [5.899, 1.433, 11.779], [6.619, 6.899, 5.592], [2.01, 1.23, 13.557], [10.421, 1.411, 9.888], [6.622, 7.078, 10.028], [3.594, 10.123, 8.015], [2.75, 7.057, 5.755], [8.198, 5.1, 10.976], [5.952, 4.531, 9.807], [6.655, 9.75, 10.47], [6.418, 1.572, 5.015], [9.166, 7.465, 5.16], [2.135, 0.04, 14.582], [3.431, 10.082, 6.409], [10.021, 4.987, 5.65], [7.791, 7.989, 5.875], [2.642, 0.963, 6.045], [6.151, 4.342, 5.041], [6.517, 0.387, 7.359], [3.949, 7.556, 11.55], [10.254, 9.462, 11.411], [3.231, 9.875, 9.597], [4.258, 1.716, 11.643], [9.66, 3.036, 7.57], [7.187, 5.568, 9.818], [9.029, 7.041, 8.321], [10.364, 6.546, 5.79], [6.956, 3.012, 5.584], [6.589, 1.735, 8.245], [8.534, 3.008, 5.188], [9.867, 3.431, 5.995], [10.051, 4.273, 12.605], [6.723, 8.262, 11.132], [7.341, 9.453, 5.322], [5.943, 7.394, 23.979], [8.335, 9.143, 21.972], [3.135, 0.394, 23.926], [5.536, 4.034, 18.644], [5.614, 2.144, 22.168], [9.752, 0.39, 22.457], [5.942, 0.395, 23.979], [3.086, 9.145, 21.97], [0.15, 7.321, 18.518], [1.659, 3.868, 20.069], [6.332, 0.635, 16.66], [5.363, 0.432, 18.54], [2.74, 2.093, 19.828], [7.087, 9.143, 23.556], [1.691, 7.377, 19.959], [8.025, 2.179, 19.933], [4.501, 7.394, 22.452], [4.168, 5.707, 18.304], [5.451, 7.345, 18.728], [3.624, 1.562, 13.098], [9.439, 9.076, 18.653], [5.614, 5.643, 22.167], [3.085, 2.145, 21.97], [0.693, 0.391, 23.982], [3.085, 5.647, 21.97], [8.9, 2.645, 18.083], [8.383, 3.895, 23.931], [0.148, 3.927, 18.681], [1.839, 5.641, 23.557], [5.942, 3.895, 23.981], [0.364, 9.143, 22.169], [6.853, 7.397, 20.22], [7.088, 5.643, 23.557], [1.838, 2.142, 23.557], [1.364, 5.549, 18.199], [7.088, 2.143, 23.558], [0.693, 3.892, 23.985], [3.134, 3.894, 23.925], [9.475, 7.281, 20.31], [6.9, 0.218, 19.924], [8.335, 2.145, 21.973], [8.071, 5.669, 19.871], [6.456, 2.183, 18.692], [3.135, 7.394, 23.928], [9.751, 7.392, 22.458], [4.502, 3.895, 22.453], [4.182, 0.377, 20.302], [9.388, 5.583, 18.349], [6.939, 3.999, 20.173], [2.777, 5.616, 19.802], [0.363, 5.642, 22.17], [4.009, 1.995, 18.28], [4.185, 3.892, 20.247], [4.3, 9.101, 18.317], [0.362, 2.142, 22.172], [7.988, 9.056, 19.956], [6.666, 5.734, 18.331], [4.191, 7.386, 20.311], [0.695, 7.392, 23.982], [1.84, 9.141, 23.556], [9.751, 3.892, 22.458], [9.48, 0.615, 20.178], [8.384, 7.394, 23.932], [8.384, 0.392, 23.93], [9.472, 3.841, 20.333], [2.787, 9.132, 19.774], [4.502, 0.395, 22.454], [0.173, 0.285, 18.477], [5.613, 9.145, 22.166], [1.669, 0.352, 19.992], [8.335, 5.646, 21.972], [8.153, 2.64, 15.119], [9.276, 0.257, 16.779], [0.797, 8.408, 14.2], [6.944, 8.71, 17.995], [4.736, 9.555, 14.517], [1.379, 2.571, 14.081], [9.739, 7.708, 16.584], [3.237, 2.941, 15.916], [1.109, 2.146, 18.23], [8.4, 9.057, 16.623], [8.362, 5.449, 14.708], [7.446, 2.212, 16.665], [2.114, 4.909, 13.006], [1.377, 9.143, 18.166], [9.196, 1.777, 12.92], [7.64, 8.82, 15.052], [6.148, 3.595, 16.676]]}, "structure_after_r2SCAN": {"cell_angstrom": [10.5, 10.5, 29.0], "elements": "Si Si O O Si O Si O O O O O Si O O O Si O O O O Si O O Si O O O O O Si O O O O O O Si O O Si O O O Si O O O O O O Si O Si O O O Si O Si Si O Si Si Si Si Si O Si O Si O O O O Hf O Hf O O Hf O O Hf Hf Hf O Hf Hf O Hf O O O O O O O O Hf Hf O O O Hf Hf O Hf O O O O O Hf O O Hf Hf O O O Hf O O O O O Hf O O O Hf Hf O O O O Hf Hf Hf O O O O O Rb O Rb O O Rb O Nb Rb Nb Rb O Rb O O", "tags": "1110110010101001010011110011100110001110111001110010000001111010000001102221222211111211211112222121222122122211211222111121112111222122112121211111111111111111", "positions_angstrom": [[9.599, 7.979, 11.14], [9.807, 4.904, 11.241], [9.396, 7.932, 9.567], [8.092, 8.083, 7.482], [0.148, 2.728, 8.898], [8.137, 8.078, 11.892], [3.524, 4.917, 7.508], [3.116, 3.634, 6.563], [1.603, 9.936, 9.688], [4.098, 6.416, 5.016], [4.035, 3.262, 11.197], [0.769, 2.7, 5.587], [0.642, 0.192, 10.74], [2.774, 8.664, 5.986], [2.64, 6.227, 7.149], [7.658, 1.504, 9.511], [5.498, 5.743, 5.648], [10.49, 4.058, 9.914], [1.29, 6.825, 5.06], [4.812, 10.078, 5.58], [3.72, 8.41, 10.143], [4.397, 4.58, 10.314], [10.328, 6.542, 11.447], [3.713, 0.492, 10.674], [6.309, 0.128, 5.774], [5.06, 5.32, 7.155], [5.434, 8.039, 12.09], [4.121, 5.924, 11.155], [3.395, 4.544, 9.053], [6.863, 2.955, 7.217], [2.055, 2.389, 6.543], [5.338, 1.562, 9.253], [2.881, 7.668, 12.705], [10.346, 6.828, 7.401], [1.585, 2.335, 8.101], [8.13, 5.674, 8.495], [1.293, 0.855, 12.045], [6.409, 0.84, 10.363], [5.887, 1.429, 11.775], [6.619, 6.899, 5.592], [2.011, 1.167, 13.55], [10.411, 1.405, 9.877], [6.624, 7.075, 10.019], [3.594, 10.123, 8.015], [2.75, 7.057, 5.755], [8.189, 5.081, 10.978], [5.943, 4.533, 9.807], [6.627, 9.747, 10.464], [6.418, 1.572, 5.015], [9.166, 7.465, 5.16], [2.113, -0.065, 14.531], [3.431, 10.082, 6.409], [10.021, 4.987, 5.65], [7.791, 7.989, 5.875], [2.642, 0.963, 6.045], [6.151, 4.342, 5.041], [6.517, 0.387, 7.359], [3.921, 7.536, 11.551], [10.246, 9.452, 11.418], [3.213, 9.859, 9.592], [4.245, 1.699, 11.638], [9.66, 3.036, 7.57], [7.187, 5.561, 9.816], [9.029, 7.041, 8.321], [10.364, 6.546, 5.79], [6.956, 3.012, 5.584], [6.589, 1.735, 8.245], [8.534, 3.008, 5.188], [9.867, 3.431, 5.995], [10.022, 4.24, 12.632], [6.705, 8.257, 11.122], [7.341, 9.453, 5.322], [5.418, 6.677, 24.338], [7.81, 8.426, 22.331], [2.61, -0.324, 24.286], [5.034, 3.34, 19.019], [5.089, 1.426, 22.528], [9.227, -0.327, 22.817], [5.417, -0.323, 24.339], [2.56, 8.427, 22.329], [-0.316, 6.582, 18.876], [1.154, 3.16, 20.45], [5.967, -0.053, 17.026], [4.873, -0.238, 18.862], [2.241, 1.377, 20.191], [6.561, 8.426, 23.916], [1.201, 6.664, 20.309], [7.521, 1.461, 20.28], [3.976, 6.676, 22.812], [3.679, 5.006, 18.669], [4.989, 6.644, 19.081], [3.604, 1.535, 13.085], [9.011, 8.348, 19.012], [5.089, 4.926, 22.526], [2.56, 1.427, 22.33], [0.168, -0.327, 24.342], [2.56, 4.93, 22.33], [8.398, 1.946, 18.421], [7.858, 3.177, 24.291], [-0.343, 3.208, 19.064], [1.313, 4.923, 23.917], [5.417, 3.177, 24.34], [-0.162, 8.425, 22.529], [6.355, 6.702, 20.588], [6.562, 4.926, 23.917], [1.313, 1.424, 23.917], [0.895, 4.809, 18.547], [6.562, 1.425, 23.917], [0.168, 3.174, 24.345], [2.608, 3.176, 24.285], [8.97, 6.57, 20.672], [6.406, -0.509, 20.226], [7.81, 1.427, 22.332], [7.57, 4.962, 20.234], [5.954, 1.5, 19.043], [2.61, 6.677, 24.288], [9.225, 6.674, 22.817], [3.976, 3.177, 22.813], [3.694, -0.319, 20.649], [8.915, 4.874, 18.729], [6.436, 3.29, 20.54], [2.287, 4.905, 20.162], [-0.162, 4.924, 22.53], [3.501, 1.288, 18.625], [3.675, 3.174, 20.606], [3.872, 8.403, 18.685], [-0.163, 1.424, 22.532], [7.522, 8.344, 20.29], [6.183, 5.021, 18.7], [3.697, 6.676, 20.664], [0.169, 6.674, 24.342], [1.314, 8.423, 23.916], [9.225, 3.174, 22.818], [8.966, -0.119, 20.53], [7.859, 6.676, 24.291], [7.859, -0.325, 24.289], [8.963, 3.114, 20.695], [2.331, 8.421, 20.125], [3.977, -0.322, 22.814], [-0.273, -0.453, 18.849], [5.088, 8.427, 22.526], [1.184, -0.373, 20.378], [7.81, 4.928, 22.332], [7.683, 2.01, 15.45], [9.013, -0.525, 17.08], [0.785, 8.271, 14.382], [6.56, 7.93, 18.317], [4.721, 9.462, 14.475], [1.336, 2.47, 14.134], [9.366, 6.973, 16.928], [2.497, 2.551, 16.437], [0.621, 1.433, 18.611], [8.035, 8.33, 16.963], [8.208, 5.116, 14.793], [6.939, 1.614, 16.997], [2.158, 4.801, 13.073], [0.962, 8.44, 18.51], [9.243, 1.738, 13.201], [7.314, 8.071, 15.375], [5.588, 2.915, 17.028]]}, "run_times": ["melt and quench of 2 cells with the learned potential PET-MAD, 64 runs (160 atoms): 2,134 to 6,205 s each on 4 vCPUs (AMD EPYC, Intel Xeon).", "r²SCAN relaxation, 126 runs (160 atoms): 122 to 906 s each on 16 vCPUs (AMD EPYC, Intel Xeon).", "HSE06 single point, 4 runs (160 atoms): 405 to 897 s each on 16 vCPUs (AMD EPYC, Intel Xeon)."]}